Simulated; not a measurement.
{"material": "amorphous SiO₂/largely crystalline HfO₂ with an oxide layer of 50% Li and 50% Nb", "family": "dipole layers between amorphous silica and largely crystalline hafnia", "design": {"dopant": "Li", "codopant": "Nb", "share": 50}, "added_cations_1e14_per_cm2": {"Li": 3.63, "Nb": 3.63}, "method": "Learned potentials made this structure. NEP89 quenched the two films, and PET-MAD relaxed them, and then, with every mass set to 25 u, melted the middle of the stack at 5000 K, held it at 3200 K for 4.5 ps, cooled it to 1400 K in 9 ps and then to 100 K, and relaxed it. r²SCAN at 500 eV (PAW, Γ point, dipole correction) then relaxed it for up to 12 steps, towards 0.12 eV/Å. Atoms tagged 0 stayed where the potentials put them, and those tagged 2 moved as one body. The undoped stacks' and crystalline oxides' values were calculated beforehand in the DFT code, with the same PAW files. A threshold shift is the vacuum step of a blank, which is the same stack with a layer of HfO₂, less this stack's.", "check_against_measurements": "This method missed its check: for six elements, differences between mean shifts were 0.32 V off, where 0.25 was allowed and predicting no change gives 0.44. That supports a large change's direction, and not its size. The other quantities are unchecked. No measured shift was compared for Li. No measured shift was compared for Nb.", "limits": "There is no silicon channel, gate metal or fixed charge, and the layer was put at the interface by hand. The potentials have no explicit long-range electrostatics. PET-MAD's energies favour large dipoles more than r²SCAN's do, so it probably exaggerates differences between layers. The slab's free faces can set its gap. The melt's height is fixed by an assumed volume for each oxide, which the added thickness mostly repeats.", "note": "This is one small glass. Its step scatters from glass to glass by 0.6 to 1.2 V, depending on the layer, so only the mean of many is a prediction. A state's shares are as the DFT code divides it among the atoms, and another division would give other shares.", "zero_of_the_shifts": "The blank only adds HfO₂ to HfO₂, which should shift nothing, yet its vacuum step lies 0.26 ± 0.05 V from that of the stack with no layer, for an unknown cause. So the zero of these shifts is unsure by about that much, and those from the blank were mostly more negative than the measured ones.", "threshold_shift_of_all_cells_V": {"mean": -0.575, "standard_error": 0.079, "cells": 125, "mean_from_the_stack_with_no_layer": -0.315}, "r2SCAN": {"vacuum_step_hafnia_less_silica_eV": -0.199, "slab_gap_eV": 3.575, "highest_filled_state_shares": {"O": 0.95, "Si": 0.0, "Hf": 0.05, "Li": 0.0, "Nb": 0.0}, "lowest_empty_state_shares": {"O": 0.31, "Si": 0.01, "Hf": 0.05, "Li": 0.0, "Nb": 0.62}, "threshold_shift_V": -1.441, "largest_force_left_eV_per_angstrom": 0.101, "dopants": {"Li": {"effective_coordination_number": 3.24, "oxygen_bond_angstrom": 1.911, "share_of_its_oxygens_on_Si": 0.62, "share_of_its_oxygens_on_Hf": 0.38}, "Nb": {"effective_coordination_number": 4.49, "oxygen_bond_angstrom": 1.898, "share_of_its_oxygens_on_Si": 0.42, "share_of_its_oxygens_on_Hf": 0.53}}, "Si_O_Si_bridges": 43, "oxygens_on_one_Si": 10, "O_O_bonds": 0}, "HSE06_on_that_structure": {"vacuum_step_hafnia_less_silica_eV": -0.236, "slab_gap_eV": 4.662}, "structure_from_the_learned_potentials": {"cell_angstrom": [10.5, 10.5, 28.0], "elements": "O O Si O Si O Si O O O O Si O Si O O Si O O O O O O Si O O O O Si O O O Si Si Si O O Si O O Si O Si O O Si Si O O Si O Si Si O Si Si O O O O O O O O O O O Si O O Si Si O O Hf Hf O O O Hf Hf O O O O Hf Hf O Hf O Hf Hf O O O O O O O Hf Hf O O O O O O O O O Hf Hf O O O Hf Hf O O Hf O Hf O O O O Hf O Hf Hf O Hf Hf O O O O O Hf O Hf O O O Li O Nb O Nb Li Li O Nb Li O O O O O O O O O Nb", "tags": "00001100111011010101000000110000100001011011001110101111010001100100101011122122111212212221211121221111211112211212122221222111222112221212122111111111111111111111", "positions_angstrom": [[2.664, 7.051, 7.241], [5.564, 3.476, 7.712], [6.219, 0.589, 6.742], [2.446, 10.055, 8.652], [7.036, 3.346, 13.937], [8.622, 1.185, 10.157], [6.163, 3.412, 6.212], [1.375, 8.033, 5.208], [2.659, 7.943, 17.036], [7.003, 6.778, 9.806], [7.882, 9.47, 11.28], [8.824, 4.387, 7.03], [5.672, 5.39, 11.283], [5.863, 3.783, 11.009], [7.292, 1.156, 7.854], [1.718, 3.537, 12.47], [5.41, 6.345, 5.718], [4.243, 6.958, 9.622], [6.736, 7.254, 5.409], [10.321, 9.852, 9.732], [0.376, 8.959, 7.459], [8.032, 5.595, 7.71], [9.531, 3.603, 8.27], [0.558, 3.048, 8.292], [3.46, 4.846, 8.29], [6.916, 9.828, 6.008], [8.202, 2.271, 14.121], [6.08, 0.373, 10.152], [0.179, 8.973, 5.861], [4.008, 6.889, 5.024], [3.392, 2.081, 8.312], [5.607, 4.732, 5.394], [1.689, 2.774, 13.927], [7.649, 8.38, 6.2], [3.836, 6.4, 8.168], [9.908, 4.815, 5.889], [5.872, 1.86, 5.745], [9.249, 10.32, 10.842], [5.21, 6.528, 7.317], [1.433, 7.846, 9.68], [0.707, 3.958, 11.254], [7.77, 8.082, 7.81], [5.588, 6.851, 10.533], [9.571, 6.8, 9.496], [9.162, 8.438, 5.562], [3.307, 0.58, 7.69], [8.16, 6.836, 8.734], [9.71, 3.614, 11.628], [0.957, 5.539, 10.892], [0.934, 4.253, 5.784], [5.748, 3.24, 14.955], [4.21, 3.451, 8.576], [7.148, 1.414, 9.482], [3.134, 1.962, 13.989], [1.059, 9.213, 8.89], [6.255, 9.754, 11.375], [0.987, 2.714, 5.162], [4.522, 3.373, 10.192], [1.383, 4.032, 7.313], [1.86, 5.415, 5.15], [4.829, 0.07, 7.438], [1.055, 3.121, 9.823], [6.958, 3.009, 9.966], [2.594, 0.757, 6.235], [7.766, 3.491, 6.23], [10.043, 5.582, 17.01], [0.278, 0.039, 5.355], [2.464, 6.873, 5.621], [5.575, 8.271, 11.324], [0.528, 1.597, 7.544], [0.335, 6.982, 10.533], [1.073, 1.298, 6.014], [7.458, 4.882, 14.37], [0.513, 0.705, 16.295], [8.72, 5.049, 18.844], [2.493, 8.704, 22.555], [1.023, 8.706, 21.162], [4.584, 3.543, 19.344], [8.993, 8.715, 20.954], [2.495, 1.702, 22.555], [9.04, 8.769, 18.79], [10.112, 0.025, 19.302], [7.664, 6.884, 19.245], [1.347, 10.455, 22.976], [2.746, 10.361, 18.023], [2.494, 5.2, 22.553], [10.411, 3.453, 21.439], [2.21, 2.575, 18.07], [7.748, 5.205, 22.539], [3.792, 6.952, 22.925], [5.157, 6.954, 21.449], [3.731, 1.625, 18.846], [3.791, 10.453, 22.93], [5.327, 8.739, 17.469], [5.242, 1.764, 17.596], [1.069, 8.867, 14.474], [8.994, 1.704, 20.957], [8.066, 0.912, 16.832], [1.026, 5.202, 21.156], [5.155, 10.454, 21.452], [3.635, 5.305, 18.878], [4.887, 5.344, 17.212], [5.814, 0.417, 15.406], [2.423, 6.995, 19.345], [3.74, 8.708, 20.969], [0.311, 1.92, 14.046], [10.169, 6.944, 19.335], [4.055, 5.565, 14.428], [7.448, 5.217, 17.223], [6.269, 8.705, 21.156], [5.158, 3.453, 21.449], [0.861, 3.605, 17.173], [7.71, 3.272, 19.019], [6.271, 1.702, 21.163], [9.589, 2.73, 16.873], [10.412, 6.954, 21.438], [3.698, 8.683, 18.774], [9.044, 6.957, 22.907], [6.601, 10.452, 22.974], [7.746, 8.705, 22.541], [8.997, 5.206, 20.954], [6.368, 6.98, 17.75], [1.347, 3.454, 22.976], [9.042, 10.457, 22.918], [3.743, 1.701, 20.969], [4.883, 10.389, 19.359], [1.748, 9.646, 16.342], [0.172, 8.664, 17.361], [7.749, 1.703, 22.545], [10.409, 10.457, 21.442], [3.791, 3.449, 22.925], [6.236, 0.08, 17.454], [8.917, 1.69, 18.702], [6.271, 5.205, 21.155], [6.602, 3.457, 22.97], [1.35, 6.951, 22.97], [4.927, 6.893, 19.278], [9.042, 3.456, 22.91], [1.049, 6.919, 17.876], [3.743, 5.2, 20.969], [8.444, 6.346, 15.705], [1.025, 1.705, 21.16], [6.603, 6.956, 22.969], [7.625, 10.288, 18.905], [6.109, 3.419, 18.047], [10.433, 7.823, 11.847], [10.082, 8.856, 13.485], [8.133, 7.937, 17.014], [9.423, 1.238, 15.429], [8.841, 3.271, 10.127], [9.546, 2.083, 12.677], [6.338, 3.195, 12.441], [5.472, 5.157, 15.367], [2.476, 5.401, 15.313], [2.144, 5.213, 17.457], [10.291, 3.575, 19.178], [9.243, 7.341, 14.215], [5.486, 10.45, 12.64], [9.067, 10.073, 14.641], [1.585, 3.774, 15.228], [3.356, 9.93, 14.976], [9.998, 0.018, 12.234], [6.398, 6.834, 15.546], [4.492, 0.573, 14.205]]}, "structure_after_r2SCAN": {"cell_angstrom": [10.5, 10.5, 28.0], "elements": "O O Si O Si O Si O O O O Si O Si O O Si O O O O O O Si O O O O Si O O O Si Si Si O O Si O O Si O Si O O Si Si O O Si O Si Si O Si Si O O O O O O O O O O O Si O O Si Si O O Hf Hf O O O Hf Hf O O O O Hf Hf O Hf O Hf Hf O O O O O O O Hf Hf O O O O O O O O O Hf Hf O O O Hf Hf O O Hf O Hf O O O O Hf O Hf Hf O Hf Hf O O O O O Hf O Hf O O O Li O Nb O Nb Li Li O Nb Li O O O O O O O O O Nb", "tags": "00001100111011010101000000110000100001011011001110101111010001100100101011122122111212212221211121221111211112211212122221222111222112221212122111111111111111111111", "positions_angstrom": [[2.664, 7.051, 7.241], [5.564, 3.476, 7.712], [6.219, 0.589, 6.742], [2.446, 10.055, 8.652], [7.124, 3.325, 13.86], [8.639, 1.207, 10.147], [6.163, 3.412, 6.212], [1.375, 8.033, 5.208], [2.747, 7.942, 16.878], [7.016, 6.753, 9.8], [7.918, 9.465, 11.228], [8.824, 4.387, 7.03], [5.677, 5.375, 11.264], [5.868, 3.773, 10.986], [7.292, 1.156, 7.854], [1.801, 3.574, 12.384], [5.41, 6.345, 5.718], [4.254, 6.956, 9.617], [6.736, 7.254, 5.409], [10.338, 9.878, 9.697], [0.376, 8.959, 7.459], [8.032, 5.595, 7.71], [9.531, 3.603, 8.27], [0.558, 3.048, 8.292], [3.46, 4.846, 8.29], [6.916, 9.828, 6.008], [8.285, 2.242, 14.0], [6.107, 0.355, 10.1], [0.179, 8.973, 5.861], [4.008, 6.889, 5.024], [3.392, 2.081, 8.312], [5.607, 4.732, 5.394], [1.782, 2.805, 13.837], [7.649, 8.38, 6.2], [3.836, 6.4, 8.168], [9.908, 4.815, 5.889], [5.872, 1.86, 5.745], [9.272, 10.331, 10.81], [5.21, 6.528, 7.317], [1.461, 7.845, 9.63], [0.752, 3.982, 11.21], [7.77, 8.082, 7.81], [5.601, 6.838, 10.527], [9.594, 6.801, 9.447], [9.162, 8.438, 5.562], [3.307, 0.58, 7.69], [8.167, 6.834, 8.73], [9.754, 3.657, 11.592], [0.999, 5.55, 10.813], [0.934, 4.253, 5.784], [5.858, 3.233, 14.896], [4.21, 3.451, 8.576], [7.166, 1.419, 9.472], [3.215, 1.992, 13.903], [1.067, 9.218, 8.879], [6.292, 9.743, 11.326], [0.987, 2.714, 5.162], [4.524, 3.358, 10.184], [1.383, 4.032, 7.313], [1.86, 5.415, 5.15], [4.829, 0.07, 7.438], [1.083, 3.108, 9.803], [6.961, 3.014, 9.926], [2.594, 0.757, 6.235], [7.766, 3.491, 6.23], [10.115, 5.584, 16.869], [0.278, 0.039, 5.355], [2.464, 6.873, 5.621], [5.61, 8.265, 11.298], [0.528, 1.597, 7.544], [0.361, 6.986, 10.479], [1.073, 1.298, 6.014], [7.561, 4.865, 14.226], [0.641, 0.756, 16.165], [8.798, 5.055, 18.694], [2.587, 8.709, 22.393], [1.116, 8.712, 20.999], [4.693, 3.554, 19.173], [9.087, 8.72, 20.792], [2.588, 1.708, 22.392], [9.126, 8.774, 18.633], [10.208, 0.035, 19.133], [7.74, 6.88, 19.086], [1.441, 10.461, 22.813], [2.853, 10.37, 17.86], [2.588, 5.206, 22.39], [10.504, 3.459, 21.277], [2.306, 2.576, 17.938], [7.841, 5.211, 22.377], [3.886, 6.958, 22.762], [5.25, 6.96, 21.287], [3.838, 1.634, 18.694], [3.884, 10.459, 22.768], [5.42, 8.74, 17.314], [5.347, 1.767, 17.445], [1.159, 8.852, 14.352], [9.087, 1.71, 20.795], [8.167, 0.905, 16.707], [1.119, 5.208, 20.994], [5.248, 10.46, 21.289], [3.724, 5.307, 18.729], [4.938, 5.375, 17.038], [5.919, 0.405, 15.286], [2.51, 7.011, 19.196], [3.833, 8.714, 20.806], [0.4, 1.958, 13.935], [10.252, 6.951, 19.177], [4.162, 5.534, 14.261], [7.506, 5.204, 17.077], [6.363, 8.711, 20.993], [5.252, 3.459, 21.286], [0.945, 3.596, 17.061], [7.808, 3.277, 18.878], [6.365, 1.708, 21.0], [9.655, 2.75, 16.712], [10.506, 6.96, 21.275], [3.79, 8.684, 18.617], [9.138, 6.963, 22.745], [6.695, 10.458, 22.811], [7.84, 8.711, 22.378], [9.091, 5.212, 20.792], [6.448, 6.986, 17.592], [1.44, 3.46, 22.813], [9.136, 10.463, 22.755], [3.837, 1.707, 20.806], [4.977, 10.391, 19.194], [1.829, 9.656, 16.221], [0.264, 8.679, 17.218], [7.842, 1.709, 22.382], [10.502, 10.463, 21.28], [3.885, 3.455, 22.762], [6.327, 0.077, 17.323], [8.998, 1.683, 18.572], [6.365, 5.211, 20.992], [6.696, 3.463, 22.808], [1.443, 6.957, 22.808], [5.011, 6.893, 19.113], [9.136, 3.461, 22.748], [1.137, 6.924, 17.736], [3.837, 5.206, 20.806], [8.541, 6.329, 15.576], [1.119, 1.711, 20.997], [6.697, 6.962, 22.806], [7.713, 10.288, 18.775], [6.213, 3.42, 17.881], [10.455, 7.86, 11.754], [10.138, 8.871, 13.423], [8.226, 7.929, 16.866], [9.526, 1.255, 15.326], [8.831, 3.309, 10.129], [9.625, 2.087, 12.585], [6.371, 3.161, 12.389], [5.574, 5.174, 15.22], [2.619, 5.411, 15.262], [2.209, 5.206, 17.344], [10.39, 3.589, 19.017], [9.336, 7.321, 14.097], [5.549, 10.464, 12.569], [9.139, 10.058, 14.579], [1.684, 3.811, 15.12], [3.439, 9.94, 14.857], [10.034, 0.059, 12.183], [6.506, 6.841, 15.379], [4.574, 0.6, 14.124]]}, "run_times": ["melt and quench of 2 cells with the learned potential PET-MAD, 64 runs (164 atoms): 2,127 to 5,883 s each on 4 vCPUs (AMD EPYC, Intel Xeon).", "r²SCAN relaxation, 125 runs (164 atoms): 100 to 627 s each on 16 vCPUs (AMD EPYC, Intel Xeon).", "HSE06 single point, 4 runs (164 atoms): 667 to 823 s each on 16 vCPUs (AMD EPYC, Intel Xeon)."]}